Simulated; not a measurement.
{"formula": "MgCoMn3O8", "space_group": "C2/m", "property": "electric field gradients and quadrupole couplings", "method": {"name": "r²SCAN+U (U = 2.3 eV on Co and 1.7 eV on Mn)", "program": "dft", "known_error": "In our tests on 74 crystals, none a known magnet or with a U, 83 quadrupole couplings lay typically 10% from the measured ones, but small ones can be far off, and in four salts with nearly degenerate d orbitals Fe's Mössbauer splittings were mostly 1.6 to 3 times too large."}, "notes": ["The gradients are for atoms at rest. Vzz is the tensor's principal value of largest size. A coupling is the size of eQVzz/h, for the isotope's tabulated quadrupole moment Q (Stone, IAEA, INDC(NDS)-0833, 2021). A site's number counts its element's sites in the structure's order.", "The gradients are those of the magnetic state, whose order, uneven filling of the orbitals or slight distortion can give a site a gradient or an asymmetry that the structure's symmetry forbids. Where it makes a site's atoms differ, the largest is given. An NQR line leaves out the hyperfine field of that order, which would split it.", "The remaining notes are on the crystal's structure and ground state.", "In our tests on oxides, the gap in r²SCAN with a U missed measured ones by 0.5 eV on average, and was about as often too wide as too narrow.", "r²SCAN+U can choose the wrong magnetic order, or give one to a crystal that really has none."], "caution": "Some of these results are doubtful; see the notes after them.", "values": {"sites": {"Mg": {"Vzz_1e21_V_per_m2": -1.37, "asymmetry": 0.05, "isotope": "25Mg", "quadrupole_coupling_size_MHz": 6.61, "highest_NQR_line_MHz": 1.98}, "Co": {"Vzz_1e21_V_per_m2": -2.64, "asymmetry": 0.35, "Vzz_axis": "at 62° to its shortest bond (to O)", "isotope": "59Co", "quadrupole_coupling_size_MHz": 26.8, "highest_NQR_line_MHz": 5.68}, "Mn1": {"Vzz_1e21_V_per_m2": -3.94, "asymmetry": 0.54, "isotope": "55Mn", "quadrupole_coupling_size_MHz": 31.4, "highest_NQR_line_MHz": 8.97}, "Mn2": {"Vzz_1e21_V_per_m2": 2.78, "asymmetry": 0.71, "isotope": "55Mn", "quadrupole_coupling_size_MHz": 22.2, "highest_NQR_line_MHz": 6.16}, "O1": {"Vzz_1e21_V_per_m2": -4.22, "asymmetry": 0.23, "isotope": "17O", "quadrupole_coupling_size_MHz": 2.61, "highest_NQR_line_MHz": 0.776}, "O2": {"Vzz_1e21_V_per_m2": -3.99, "asymmetry": 0.74, "isotope": "17O", "quadrupole_coupling_size_MHz": 2.47, "highest_NQR_line_MHz": 0.682}, "O3": {"Vzz_1e21_V_per_m2": -2.68, "asymmetry": 0.87, "isotope": "17O", "quadrupole_coupling_size_MHz": 1.66, "highest_NQR_line_MHz": 0.448}}}, "structure": {"cell": {"a": 10.119, "b": 5.644, "c": 5.808, "beta": 122.69}, "sites": [["Mg", "2a", 0, 0, 0], ["Co", "2c", 0, 0, 0.5], ["Mn", "2d", 0, 0.5, 0.5], ["Mn", "4f", 0.25, 0.25, 0.5], ["O", "4i", 0.2274, 0, 0.6966], ["O", "4i", 0.2415, 0, 0.2753], ["O", "8j", 0.0253, 0.2467, 0.2998]], "relaxed_in": "r²SCAN+U (U = 2.3 eV on Co and 1.7 eV on Mn)", "starting_structure": "a calculated one from the Materials Project"}, "ground_state": {"method": "r²SCAN+U", "program": "dft", "energy_above_hull_meV_per_atom": 80, "magnetic_order": "ferromagnetic", "kind_of_order_is_decided_in_this_method": false}, "notes_on_the_results": {"notes": ["By Löwdin's projections, Co's d orbitals hold 7.30 electrons, and dxy + dx²−y² − (dxz + dyz)/2 − dz² is −0.18, with z along the axis of Vzz. These counts move charge from anions to cations, so they compare only between sites with like neighbours, and to about 0.03 electron. A positive imbalance makes Vzz more positive, but uneven p orbitals, which aren't counted, often outweigh it.", "Where the asymmetry is near 1, Vzz's sign and axis say little.", "The remaining notes are on the crystal's structure and ground state.", "The magnetic order is undecided, since the lowest states are too close to rank with confidence.", "The gap depends on the order: in r²SCAN+U and on the same k-points, another state, with opposed spins and no net moment, has a gap that is 0.10 eV wider.", "The electrons with a U may settle in several states, and this is the lowest that a search found in this cell."]}, "run_times": {"this_property": ["r²SCAN+U single point with electric field gradients (13 atoms, 320 k-points, spin-polarised): 30 s on 16 vCPUs (AMD EPYC).", "r²SCAN+U single point (13 atoms, 320 k-points, spin-polarised): 50 s on 16 vCPUs (AMD EPYC).", "Together these used 21 vCPU-minutes."]}}